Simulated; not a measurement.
{"material": "amorphous Hf₄₇Ta₃₇W₁₆ oxide", "family": "optical oxide films and glasses", "design": {"base": "Hf", "second": "Ta", "second_percent": 37, "third": "W", "third_percent": 16, "fourth": null, "fourth_percent": 0}, "nominal_atomic_percent": {"Hf": 14.05, "O": 70.1, "Ta": 11.06, "W": 4.78}, "method": "One cell of this glass, which learned potentials quenched from the melt and DFT then relaxed. One cell's values scatter about the glass's. Springs kept the hot anions from pairing. So fast a quench leaves more disorder than a real glass has, and the composition may really crystallise or unmix. VASP then calculated the cells in r²SCAN+rVV10 at one k-point, without spin. A cell counts as relaxed if no force is over 0.15 eV/Å. A learned potential proposes how the ions follow a strain or a field, and directions in which it slides are pinned. That can leave one cell's modulus a fifth too high. The moduli are Voigt's averages, an upper bound. Neighbours are counted within 1.32 times the cation's usual distance to its three nearest anions, and their means are over the cations. The mean bond length averages each kind of bond's median. The formation energy is from the elements' crystals and molecules, whose runs had their own cutoff and k-meshes, with no correction. The electrons' responses are plain r²SCAN's. The spectrum is of independent electrons on a finer mesh, with the empty bands raised by HSE06's shift. Tauc's line is fitted where α is 30,000 to 200,000 per cm, and no gap is given where it ends well below the cells' lowest transitions. The index is at 633 nm, from ε∞ in a finite field, with that spectrum's dispersion.", "check_against_measurements": {"summary": "Against measurements on dense films and bulk glasses of oxides and oxynitrides, this method's mean error, and its root-mean-square error in a change, were: density 1% low and 5% (45 cases); Young's modulus 18% low and 21% (29 cases); index 1% high and 3% (34 cases); dielectric constant κ 3% low and 37% (76 cases); Tauc gap 13% low and 23% (31 cases, and 1 with no value). Over amorphous materials of all sorts, they were 1% high and 2% for 50 bond lengths, and 1% high and 13% for 53 coordination numbers. No formation energy or thermal conductivity was compared.", "properties": {"density": {"bar": "met", "least_change_taken_as_resolved": "12%"}, "Young's modulus": {"bar": "missed, with an error in a change of 21% (23% among films), against a bar of 11% and 64% for predicting no change", "least_change_taken_as_resolved": "26%"}, "refractive index": {"bar": "missed, with an error in a change of 4.1% among films, against a bar of 3.5% and 19% for predicting no change", "least_change_taken_as_resolved": "7%"}, "dielectric constant κ": {"bar": "missed, with an error in a change of 37% (45% among films), against a bar of 15% and 90% for predicting no change", "least_change_taken_as_resolved": "57%"}, "Tauc gap": {"bar": "missed, with an error in a change of 23%, against a bar of 9% and 39% for predicting no change", "least_change_taken_as_resolved": "26%"}, "mean bond length": {"bar": "missed, with an error in a change of 2.7% among films, against a bar of 2% and 22% for predicting no change", "least_change_taken_as_resolved": "4%"}, "mean coordination number": {"bar": "missed, with an error in a change of 13% (15% among films), against a bar of 10% and 69% for predicting no change", "least_change_taken_as_resolved": "17%"}}}, "atoms_in_the_cell": {"Hf": 14, "O": 73, "Ta": 12, "W": 5}, "density_g_per_cm3": 7.447, "youngs_modulus_gpa": 72.602, "mean_coordination": 5.806, "mean_bond_length_angstrom": 2.005, "formation_energy_ev_per_atom": -3.132, "static_dielectric_constant": 14.361, "refractive_index": 1.989, "tauc_gap_ev": 4.702, "bulk_modulus_gpa": 62.053, "shear_modulus_gpa": 27.817, "electronic_dielectric_constant": 3.812, "hse06_gap_between_levels_at_gamma_ev": 4.566, "failures": [], "structure_from_the_learned_potential": {"cubic_cell_side_angstrom": 11.663, "positions_angstrom": {"Hf": [[1.295, 1.888, 9.989], [0.766, 4.832, 2.669], [0.517, 9.415, 11.619], [5.802, 9.012, 4.669], [6.011, 3.105, 10.514], [7.706, 6.44, 9.46], [5.213, 2.465, 2.293], [6.877, 0.094, 6.656], [9.711, 6.521, 0.807], [11.421, 1.357, 1.374], [8.438, 2.353, 4.84], [2.821, 4.583, 8.713], [8.367, 3.536, 1.946], [9.153, 9.95, 0.937]], "O": [[3.56, 7.163, 1.479], [9.674, 2.459, 8.958], [10.882, 5.861, 2.281], [11.205, 1.997, 11.046], [6.987, 2.818, 3.39], [3.807, 8.719, 3.899], [1.334, 9.025, 1.96], [3.28, 5.616, 10.597], [11.344, 9.561, 9.719], [5.167, 10.824, 10.892], [3.217, 1.002, 9.997], [11.119, 5.81, 11.118], [2.781, 2.243, 5.574], [1.874, 4.59, 6.843], [10.962, 10.922, 0.745], [5.665, 1.265, 9.474], [1.82, 6.639, 3.464], [0.04, 0.941, 8.759], [7.079, 6.343, 7.276], [2.138, 10.353, 10.94], [6.991, 4.583, 9.812], [4.789, 0.84, 1.132], [5.387, 1.462, 6.764], [7.994, 6.809, 11.37], [7.714, 1.599, 10.591], [4.583, 1.329, 3.875], [9.305, 5.504, 8.366], [6.075, 10.308, 3.122], [10.929, 10.065, 4.963], [6.322, 7.445, 3.465], [8.15, 5.57, 2.053], [5.274, 8.215, 6.423], [9.397, 1.799, 1.046], [7.045, 10.879, 8.505], [9.112, 10.626, 2.855], [3.999, 6.022, 7.839], [6.003, 7.568, 9.382], [3.95, 4.033, 2.395], [5.632, 5.807, 0.907], [0.318, 0.556, 3.14], [11.125, 3.072, 6.786], [7.306, 11.016, 0.605], [0.821, 3.814, 4.506], [7.624, 0.45, 4.74], [7.708, 9.74, 5.521], [10.072, 0.777, 5.149], [1.316, 6.092, 9.013], [2.313, 11.158, 4.769], [9.188, 4.188, 0.019], [9.582, 3.038, 3.445], [3.28, 0.232, 7.288], [8.493, 8.179, 1.795], [3.667, 10.258, 1.394], [1.455, 3.853, 10.209], [9.839, 11.028, 7.539], [8.378, 1.486, 6.935], [5.959, 8.596, 0.918], [4.54, 3.448, 8.881], [1.854, 5.222, 0.966], [2.285, 2.536, 8.184], [10.415, 8.394, 0.318], [8.868, 8.177, 8.792], [5.221, 10.829, 5.638], [1.72, 1.076, 0.408], [6.685, 3.013, 0.877], [0.608, 1.08, 6.263], [9.475, 6.729, 5.707], [0.317, 3.132, 1.855], [1.419, 7.618, 11.271], [8.767, 10.551, 10.471], [3.557, 8.693, 8.606], [4.361, 3.455, 11.605], [8.267, 4.058, 5.861]], "Ta": [[3.24, 11.619, 0.032], [6.867, 7.061, 1.722], [3.837, 0.502, 5.372], [4.08, 1.589, 8.298], [10.374, 1.381, 7.488], [5.587, 10.364, 1.366], [0.434, 11.547, 4.817], [9.088, 10.755, 4.659], [6.839, 11.504, 10.283], [3.886, 5.094, 0.764], [9.693, 9.788, 8.984], [9.404, 2.558, 10.834]], "W": [[1.215, 5.926, 10.777], [1.24, 3.118, 6.077], [4.758, 7.622, 8.058], [8.612, 5.631, 6.709], [2.639, 8.02, 2.703]]}}, "structure_relaxed_by_dft": {"cubic_cell_side_angstrom": 11.464, "positions_angstrom": {"Hf": [[1.144, 1.961, 9.94], [0.903, 4.748, 2.637], [0.431, 9.411, 11.416], [5.741, 8.817, 4.664], [5.818, 2.911, 10.231], [7.788, 6.122, 9.336], [5.03, 2.555, 2.12], [6.666, 0.354, 6.839], [9.554, 6.422, 0.963], [10.885, 1.505, 1.493], [8.359, 2.129, 4.674], [2.736, 4.595, 8.514], [8.162, 3.488, 1.918], [8.95, 9.811, 1.045]], "O": [[3.535, 7.138, 1.458], [9.466, 2.341, 8.776], [10.721, 5.666, 2.377], [10.856, 2.185, 10.91], [6.836, 2.71, 3.335], [3.71, 8.656, 3.927], [1.253, 8.994, 1.954], [3.286, 5.616, 10.316], [10.923, 9.475, 9.563], [5.032, 10.584, 10.658], [3.174, 1.148, 9.832], [10.796, 5.951, 10.788], [2.848, 2.195, 5.596], [1.809, 4.615, 6.644], [10.655, 10.9, 0.719], [5.598, 1.041, 8.903], [1.789, 6.594, 3.446], [0.026, 0.861, 8.683], [7.132, 5.956, 7.151], [2.098, 10.188, 10.603], [7.319, 4.091, 9.76], [4.745, 0.887, 0.972], [5.166, 1.649, 6.467], [7.904, 6.679, 11.213], [7.436, 1.504, 10.309], [4.436, 1.275, 3.607], [9.386, 5.193, 8.244], [5.961, 10.176, 3.156], [10.853, 9.788, 4.873], [6.027, 7.228, 3.438], [7.953, 5.497, 2.171], [5.377, 8.152, 6.516], [8.922, 1.801, 0.815], [7.2, 10.517, 8.364], [8.979, 10.551, 2.924], [3.957, 5.887, 7.53], [5.998, 7.067, 9.32], [3.705, 4.096, 2.358], [5.565, 5.711, 0.791], [0.319, 0.581, 3.06], [10.936, 3.046, 6.699], [7.148, 10.985, 0.685], [0.837, 3.608, 4.375], [7.499, 0.243, 4.94], [7.722, 9.084, 5.197], [9.966, 0.748, 5.144], [1.3, 6.14, 8.764], [2.33, 10.951, 4.638], [9.166, 4.295, 0.218], [9.534, 2.474, 3.091], [3.225, 0.084, 7.167], [8.333, 8.037, 1.914], [3.531, 10.178, 1.442], [1.376, 3.937, 10.048], [9.595, 10.772, 7.239], [8.197, 1.648, 6.82], [5.884, 8.545, 0.894], [4.47, 3.436, 8.746], [1.764, 5.324, 0.853], [2.097, 2.571, 8.044], [10.276, 8.31, 0.493], [8.729, 7.847, 8.565], [5.248, 10.684, 5.659], [1.583, 1.054, 0.376], [6.558, 3.055, 0.787], [0.665, 1.039, 6.214], [9.545, 6.66, 5.74], [0.449, 3.117, 1.727], [1.394, 7.644, 11.044], [8.447, 10.1, 10.413], [3.598, 8.463, 8.697], [4.257, 3.38, 0.016], [8.505, 3.98, 5.411]], "Ta": [[3.109, 11.457, 11.442], [6.693, 6.971, 1.725], [3.864, 0.485, 5.18], [3.843, 1.571, 8.009], [10.238, 1.302, 7.339], [5.45, 10.291, 1.42], [0.46, 11.333, 4.711], [8.973, 10.38, 4.746], [6.729, 11.189, 10.148], [3.777, 5.138, 0.674], [9.294, 9.563, 8.747], [9.031, 2.747, 10.565]], "W": [[1.093, 5.97, 10.53], [1.24, 3.05, 6.008], [4.758, 7.404, 8.032], [8.729, 5.394, 6.562], [2.577, 7.993, 2.682]]}}, "run_times": ["melt and quench on the learned potential PET-MAD-S 1.6 (with VASP's single points, to correct its pressure), 6 runs (97 to 104 atoms): 8,355 to 15,419 s each on 4 vCPUs (AMD EPYC).", "r²SCAN+rVV10 relaxation in VASP, 6 runs (97 to 104 atoms): 431 to 1,634 s each on 16 vCPUs (AMD EPYC, Intel Xeon).", "r²SCAN response to a field in VASP, 4 runs (97 to 104 atoms): 2,169 to 3,752 s each on 16 vCPUs (AMD EPYC, Intel Xeon).", "r²SCAN response to a field in VASP (again, by damped steps, as the Born charges had missed their sum rule) (97 atoms): 3,104 s on 16 vCPUs (AMD EPYC).", "r²SCAN+rVV10 force constants in VASP, 4 runs (97 to 104 atoms): 596 to 820 s each on 16 vCPUs (AMD EPYC, Intel Xeon).", "r²SCAN+rVV10 elastic constants in VASP, 5 runs (97 to 104 atoms): 1,424 to 1,932 s each on 16 vCPUs (AMD EPYC, Intel Xeon).", "HSE06 levels in VASP, 4 runs (97 to 104 atoms): 266 to 383 s each on 16 vCPUs (AMD EPYC, Intel Xeon).", "r²SCAN optical spectrum in VASP, 4 runs (97 to 104 atoms): 764 to 1,155 s each on 16 vCPUs (AMD EPYC, Intel Xeon).", "r²SCAN+rVV10 elastic constants in VASP, with no result: 976 s on 16 vCPUs (Intel Xeon)."]}